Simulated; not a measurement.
{"formula": "Sr2ZnBiP", "space_group": "P2_1/m", "property": "electronic permittivity and Born charges", "method": {"name": "HSE06 perturbation theory, with the ions held, on the structure from r²SCAN+rVV10", "program": "dft", "known_error": "In our tests of HSE06 on 19 crystals without moments, the electronic permittivity was typically 2% from the measured one, and at worst 35% too low."}, "notes": ["The structure's stability wasn't tested in HSE06.", "The values leave out spin–orbit coupling.", "The remaining notes are on the crystal's structure and ground state.", "Without spin–orbit coupling, the gap in r²SCAN+rVV10 of a compound of Pb, Bi or Po can be far wider than the real one, as it is in PbTe and Bi₂Te₃.", "With spin–orbit coupling a gap in r²SCAN+rVV10 is usually too narrow, so it needn't be nearer the real one than the gap without."], "caution": "Some of these results are doubtful; see the notes after them.", "values": {"electronic_permittivity": null, "refractive_index": null, "principal_refractive_indices": null, "birefringence": null, "reflectance_below_the_gap": null, "electronic_polarisability_Å3_per_formula_unit": null, "electronic_permittivity_tensor": null, "born_charges_e": null}, "structure": {"cell": {"a": 7.585, "b": 4.484, "c": 9.378, "beta": 106.74}, "sites": [["Sr", "2e", 0.1946, 0.25, 0.3932], ["Sr", "2e", 0.2259, 0.25, 0.9733], ["Zn", "2e", 0.5191, 0.25, 0.74], ["Bi", "2e", 0.6938, 0.25, 0.3014], ["P", "2e", 0.8286, 0.25, 0.8235]], "relaxed_in": "r²SCAN+rVV10", "starting_structure": "a calculated one from the Alexandria database"}, "ground_state": {"method": "r²SCAN+rVV10", "program": "dft", "energy_above_hull_meV_per_atom": 3, "magnetic_order": "none"}, "notes_on_the_results": {"notes": ["Those differ slightly, which adds to the error of any difference between the runs, and can by itself fail a check.", "The numbers that follow are only as calculated, and are too unsure to count as results. The response to a field didn't converge with the k-points of our usual mesh, and no finer one was run.", "Electronic permittivity ε∞, with the ions held: 11.14 along b, and from 7.24 to 8.91 in the plane of a and c, with a mean of 9.10. Well below the gap and above the vibrations, the mean gives a refractive index of 3.016, and the birefringence is 0.648.", "Born charges in e, as means over directions: Sr1 +2.33, Sr2 +2.48 (principal values +2.24, +2.38 and +2.83), Zn +1.41 (principal values −0.23, +1.79 and +2.68), Bi −2.86 (principal values −4.03, −2.51 and −2.04), P −3.37 (principal values −4.19, −3.17 and −2.75).", "Where the gap without exact exchange is narrow or closed, as it is here, HSE06's electronic permittivity can be far off."]}, "run_times": {"this_property": ["HSE06 single point (10 atoms, 32 k-points): 18 s on 16 vCPUs (AMD EPYC).", "HSE06 DFPT permittivity and Born charges with their ground state (10 atoms, 32 k-points): 14 min on 32 vCPUs (AMD EPYC).", "r²SCAN DFPT permittivity and Born charges with their ground state (10 atoms, 32 k-points): 63 s on 16 vCPUs (AMD EPYC).", "r²SCAN DFPT permittivity and Born charges with their ground state (10 atoms, 120 k-points, further k-points of its own for the field's response): 2.2 min on 16 vCPUs (AMD EPYC).", "Together these used 8.7 vCPU-hours."]}}